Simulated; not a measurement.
{"formula": "Ti8O13", "space_group": "R-3", "property": "Bader charges", "method": {"name": "r²SCAN+U (U = 1.4 eV on Ti), with Bader's analysis of the density", "program": "our DFT code", "known_error": "In our tests on over 100 crystals, our DFT code's and VASP's mean charges of an element differed by 0.01 e in the median, and by about 0.3 e at most, in perchlorates, where our DFT code's match a calculation with all the electrons."}, "notes": ["Sites are numbered by element in the order of the structure's list, and are given only where an element's atoms differ by 0.05 e or more.", "A Bader charge is not an oxidation state: in a salt it's usually smaller, and in an alloy it also counts how the atoms share the space.", "Our own script averages the atoms' charges, and gives any maximum of the density on a bond between two like atoms of a non-metal or metalloid to those atoms.", "The remaining notes are on the crystal's structure and ground state.", "r²SCAN+U can choose the wrong magnetic order, or give one to a crystal that really has none.", "A U can give moments to a compound with one d electron that really has none, as it does the metal SrVO₃, and VO₂, whose ions really pair."], "values": {"mean_charges_e": {"Ti": 2.13, "O": -1.31}, "charges_of_unlike_sites_e": {"Ti1": 2.35, "Ti2": 2.06, "O1": -1.45, "O2": -1.34, "O3": -1.26}, "mean_basin_volumes_Å3": {"Ti": 8.1, "O": 14.1}}, "structure": {"cell": {"a": 7.906, "c": 14.032}, "sites": [["Ti", "6c", 0, 0, 0.271], ["Ti", "18f", 0.0141, 0.2433, 0.9159], ["O", "3a", 0, 0, 0], ["O", "18f", 0.0177, 0.2007, 0.1684], ["O", "18f", 0.0822, 0.2398, 0.666]], "relaxed_in": "r²SCAN+U (U = 1.4 eV on Ti)", "starting_structure": "a calculated one from the Materials Project"}, "ground_state": {"method": "r²SCAN+U", "program": "our DFT code", "energy_above_hull_meV_per_atom": 29, "magnetic_order": "antiferromagnetic"}, "notes_on_the_results": {"notes": ["The basins leave out 2% of the cell, where the density is under 0.001 electrons per bohr³."]}, "run_times": {"this_property": ["Our DFT code, r²SCAN+U single point with Bader charges (42 atoms, 81 k-points, spin-polarised): 27 s on 16 vCPUs (AMD EPYC)."]}}